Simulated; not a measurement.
{"formula": "Tl3MnO6", "space_group": "R-3", "property": "relaxed structure and formation energy", "method": {"name": "r²SCAN", "program": "our DFT code", "known_error": "On oxides and halides in our tests, it missed measured formation enthalpies by 0.07 eV per atom and volumes by 1% on average. Its competing phases and elements may have used any of our builds. Put on one zero, their energies agreed within 0.13 meV per atom in nine of ten, but about one magnetic run in fifty ended in another state."}, "notes": ["A learned potential took the relaxation's first steps, and DFT finished it. No distortion of lower symmetry was looked for, except any that an order of spins or orbitals brings, so the crystal may be unstable against one.", "The values with spin–orbit coupling rest on a further run, with no atom moved and the spins started along c. All the others leave it out. In our tests on six compounds, our DFT code and VASP differed by 0.01 eV per atom on average in the coupling's effect on the formation energy.", "The hull is built from a list of measured and predicted phases of these elements, in the same method. Most of those were relaxed by a learned potential and then loosely by DFT, which in a few left the potential's cell as it was.", "In our tests the cohesive energies of 22 transition metals missed by 0.4 eV per atom on average, and a compound carries its elements' errors in proportion.", "Without spin–orbit coupling, which lowers free atoms of Tl, Pb, Bi and Po, the cohesive energy is too high.", "The states at the Fermi level are averaged over about 0.1 eV.", "A label such as Mn1 counts that element's sites, in the structure's order.", "The formation energy is relative to hcp Tl, antiferromagnetic δ-Mn (lower in r²SCAN than its usual form) and O₂ molecules.", "Our list of phases has no other structure of this formula, so none was compared.", "Without a U, r²SCAN can turn an insulating oxide or halide with moments into a metal.", "r²SCAN can give a metal moments that are too large, or that the real one lacks, and can choose the wrong order."], "structure": {"cell": {"a": 9.23, "c": 11.075}, "sites": [["Tl", "18f", 0.0403, 0.2643, 0.2098], ["Mn", "3a", 0, 0, 0], ["Mn", "3b", 0, 0, 0.5], ["O", "18f", 0.0248, 0.1836, 0.8888], ["O", "18f", 0.0327, 0.1897, 0.4068]], "relaxed_in": "r²SCAN", "before_relaxation": {"source": "a calculated one from the Alexandria database", "space_group": "R-3", "cell": {"a": 9.358, "c": 11.377}, "sites": [["Tl", "18f", 0.0403, 0.2635, 0.2112], ["Mn", "3a", 0, 0, 0], ["Mn", "3b", 0, 0, 0.5], ["O", "18f", 0.0226, 0.1866, 0.8826], ["O", "18f", 0.0325, 0.1929, 0.4065]]}}, "values": {"formation_energy_eV_per_atom": -1.088, "energy_above_hull_meV_per_atom": 67, "cohesive_energy_eV_per_atom": 3.74, "band_gap_eV": 0.0, "states_at_fermi_level_per_eV_per_atom": 0.18, "unenhanced_sommerfeld_coefficient_mJ_per_K2_per_mol_of_atoms": 0.41, "density_g_per_cm3": 9.32, "volume_Å3_per_atom": 13.62, "magnetic_order": "ferrimagnetic", "kind_of_order_is_decided_in_this_method": true, "net_moment_μB_per_formula_unit": 0.76, "formation_energy_with_spin_orbit_eV_per_atom": -1.058, "band_gap_with_spin_orbit_eV": 0.0, "states_at_fermi_level_with_spin_orbit_per_eV_per_atom": 0.18, "dimensions_of_bonding": 3, "is_polar": false, "nearest_neighbours_Å": {"Mn–O": 1.92, "Tl–O": 2.22}, "neighbours": {"Tl": "6 O at 2.22 to 2.48 Å", "Mn1": "6 O at 2.01 Å [MnO₆ octahedron, angles 86 to 94°]", "Mn2": "6 O at 1.92 Å [MnO₆ octahedron, angles 86 to 94°]", "O1": "1 Mn at 2.01 Å and 3 Tl (1 at 2.22, 1 at 2.28 and 1 at 2.32 Å)", "O2": "1 Mn at 1.92 Å and 3 Tl (2 at 2.28 and 1 at 2.48 Å)"}, "shortest_distances_of_other_pairs_Å": {"Tl–Mn": 3.25, "Tl–Tl": 3.4}, "lowest_mixture_of_other_formulas": [{"formula": "Tl2O3", "space_group": "Ia-3", "share_of_atoms": 0.625, "formation_energy_eV_per_atom": -0.783, "structure_is_from": "the Materials Project"}, {"formula": "TlMn6O12", "space_group": "I4/m", "share_of_atoms": 0.317, "formation_energy_eV_per_atom": -1.968, "structure_is_by_analogy": true}, {"formula": "Tl4O3", "space_group": "P2_1/m", "share_of_atoms": 0.058, "formation_energy_eV_per_atom": -0.727, "structure_is_from": "the Materials Project"}], "energy_above_that_mixture_meV_per_atom": 67}, "notes_on_the_results": {"notes": ["Through its 6 O, Tl shares edges with 4 Tl and 2 Mn, and corners with 4 Tl (Tl–O–Tl 114 to 118°) and 2 Mn. Through its 6 O, each Mn shares edges with 6 Tl, and corners with 6 Tl.", "The relaxed crystal is itself among the listed phases, one from Alexandria.", "Its electrons could fill whole bands, but these overlap the next by at least 1.47 eV."]}, "run_times": {"relaxation_and_ground_state": ["The learned potential PET-OMat, first guess at the structure, which DFT may not use (20 atoms): 14 s on 4 vCPUs (Intel Xeon).", "Our DFT code, r²SCAN single point, 5 runs (spin-polarised): from 10 s (20 atoms, 32 k-points) to 99 s (40 atoms, 64 k-points, light settings) on 4 vCPUs, summing to 3.7 min.", "Our DFT code, r²SCAN relaxation (20 atoms, 128 k-points, spin-polarised, 8 steps): 93 s on 4 vCPUs (Intel Xeon Platinum 8488C).", "Our DFT code, r²SCAN single point, 9 runs (spin-polarised): from 5 s (20 atoms, 108 k-points, light settings) to 61 s (80 atoms, 32 k-points, light settings) on 16 vCPUs (Intel Xeon), summing to 4.2 min.", "Our DFT code, r²SCAN relaxation (20 atoms, 128 k-points, spin-polarised, 7 steps): 24 s on 16 vCPUs (Intel Xeon).", "Our DFT code, r²SCAN single point with band energies (20 atoms, 432 k-points, bands at 148 k-points, spin-polarised): 26 s on 16 vCPUs (AMD EPYC).", "Our DFT code, r²SCAN single point with density of states (20 atoms, 81 k-points, 648-point k-mesh for the density of states, spin-polarised): 24 s on 16 vCPUs (Intel Xeon).", "Our DFT code, r²SCAN+SOC single point with density of states (20 atoms, 81 k-points, 648-point k-mesh for the density of states): 95 s on 16 vCPUs (Intel Xeon).", "Together these used 2.2 vCPU-hours."]}}